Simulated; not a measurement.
{"formula": "YScZr2N4", "space_group": "Imma", "property": "plasma frequency and Fermi velocity", "method": {"name": "r²SCAN", "program": "The DFT code and BoltzTraP2 26.3.1", "known_error": "In our tests on 28 metals, its plasma frequencies missed the measured ones by 13% in the median and were mostly too high, most of all in the magnets Fe and FeSn, at 1.7 and 2.6 times the measured."}, "notes": ["The sums over the Fermi surface are at 300 K, without spin–orbit coupling. The plasma frequency is Drude's, unscreened. All electrons are taken to have one mean free path λ, which isn't calculated. Correlations that make electrons heavier are left out."], "caution": "Some of these results are doubtful; see the notes after them.", "structure": {"cell": {"a": 6.547, "b": 6.569, "c": 9.272}, "sites": [["Y", "4c", 0.25, 0.25, 0.25], ["Sc", "4a", 0, 0, 0], ["Zr", "4b", 0, 0, 0.5], ["Zr", "4d", 0.25, 0.25, 0.75], ["N", "8h", 0, 0.0123, 0.7493], ["N", "8i", 0.251, 0.25, 0.9941]], "relaxed_in": "r²SCAN", "starting_structure": "a calculated one from the Alexandria database"}, "values": {"plasma_frequency_eV": 5.61, "rms_fermi_velocity_1e5_m_per_s": 8.08, "resistivity_times_mean_free_path_1e-16_ohm_m2": 13.2, "lowest_plasma_frequency_eV": 5.43, "highest_plasma_frequency_eV": 5.78, "resistivity_times_mean_free_path_along_best_axis_1e-16_ohm_m2": 12.6, "resistivity_times_mean_free_path_along_worst_axis_1e-16_ohm_m2": 13.9}, "ground_state": {"method": "r²SCAN", "program": "dft", "energy_above_hull_meV_per_atom": 28, "magnetic_order": "none"}, "notes_on_the_results": {"notes": ["The plasma frequency is 5.78 eV along b, 5.62 along c and 5.43 along a, with a root mean square of 5.61. On their own k-mesh, these sums have 0.23 states per eV and atom at the Fermi level.", "The resistivity times λ is 12.6 × 10⁻¹⁶ Ω m² along b, 13.1 along c and 13.9 along a, with a harmonic mean of 13.2.", "A check of the slopes at some points suggests that the interpolation makes the plasma frequency about 3% too low."]}, "run_times": {"this_property": ["r²SCAN single point with band energies, 19 runs (16 atoms, 6×6×6 k-mesh): from 8 s (bands at 64 k-points) to 51 s (bands at 1,323 k-points) on 16 vCPUs (AMD EPYC), summing to 8.9 min.", "BoltzTraP2, band interpolation and Boltzmann transport, 4 runs (16 atoms): from 8 s (4 bands, 64 irreducible k-points) to 17 s (5 bands, 1,166 irreducible k-points) on 4 vCPUs (AMD EPYC), summing to 45 s.", "BoltzTraP2, band interpolation and Boltzmann transport, 2 runs (16 atoms, 5 bands): 49 s (3,375 irreducible k-points) and 4.5 min (9,261 irreducible k-points) on 32 vCPUs (AMD EPYC).", "Together these used 5.2 vCPU-hours."]}}